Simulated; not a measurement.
{"material": "amorphous SiO₂/largely crystalline HfO₂ with an oxide layer of 75% Al and 25% B", "family": "dipole layers between amorphous silica and largely crystalline hafnia", "design": {"dopant": "Al", "codopant": "B", "share": 25}, "added_cations_1e14_per_cm2": {"Al": 5.44, "B": 1.81}, "method": "Learned potentials made this structure. NEP89 quenched the two films, and PET-MAD relaxed them, and then, with every mass set to 25 u, melted the middle of the stack at 5000 K, held it at 3200 K for 4.5 ps, cooled it to 1400 K in 9 ps and then to 100 K, and relaxed it. r²SCAN at 500 eV (PAW, Γ point, dipole correction) then relaxed it for up to 12 steps, towards 0.12 eV/Å. Atoms tagged 0 stayed where the potentials put them, and those tagged 2 moved as one body. The undoped stacks' and crystalline oxides' values were calculated beforehand in the DFT code, with the same PAW files. A threshold shift is the vacuum step of a blank, which is the same stack with a layer of HfO₂, less this stack's.", "check_against_measurements": "This method missed its check: for six elements, differences between mean shifts were 0.32 V off, where 0.25 was allowed and predicting no change gives 0.44. That supports a large change's direction, and not its size. The other quantities are unchecked. Measured with Al alone, in other stacks: +40 mV for each 10¹⁴/cm² (Suarez-Segovia et al., IEEE Electron Device Letters), and +0.12 V for 0.56 nm of its oxide (Zheng et al., IEEE Transactions on Electron Devices, 2022). No measured shift was compared for B.", "limits": "There is no silicon channel, gate metal or fixed charge, and the layer was put at the interface by hand. The potentials have no explicit long-range electrostatics. PET-MAD's energies favour large dipoles more than r²SCAN's do, so it probably exaggerates differences between layers. The slab's free faces can set its gap. The melt's height is fixed by an assumed volume for each oxide, which the added thickness mostly repeats.", "note": "This is one small glass. Its step scatters from glass to glass by 0.6 to 1.2 V, depending on the layer, so only the mean of many is a prediction. A state's shares are as the DFT code divides it among the atoms, and another division would give other shares.", "zero_of_the_shifts": "The blank only adds HfO₂ to HfO₂, which should shift nothing, yet its vacuum step lies 0.26 ± 0.05 V from that of the stack with no layer, for an unknown cause. So the zero of these shifts is unsure by about that much, and those from the blank were mostly more negative than the measured ones.", "threshold_shift_of_all_cells_V": {"mean": 0.13, "standard_error": 0.077, "cells": 128, "mean_from_the_stack_with_no_layer": 0.394}, "r2SCAN": {"vacuum_step_hafnia_less_silica_eV": -0.632, "slab_gap_eV": 4.256, "highest_filled_state_shares": {"Si": 0.0, "O": 0.95, "Hf": 0.05, "Al": 0.0, "B": 0.0}, "lowest_empty_state_shares": {"Si": 0.04, "O": 0.38, "Hf": 0.55, "Al": 0.03, "B": 0.0}, "threshold_shift_V": -1.209, "largest_force_left_eV_per_angstrom": 0.106, "dopants": {"Al": {"effective_coordination_number": 4.11, "oxygen_bond_angstrom": 1.8, "share_of_its_oxygens_on_Si": 0.29, "share_of_its_oxygens_on_Hf": 0.76}, "B": {"effective_coordination_number": 2.98, "oxygen_bond_angstrom": 1.366, "share_of_its_oxygens_on_Si": 0.17, "share_of_its_oxygens_on_Hf": 0.67}}, "Si_O_Si_bridges": 41, "oxygens_on_one_Si": 15, "O_O_bonds": 0}, "structure_from_the_learned_potentials": {"cell_angstrom": [10.5, 10.5, 29.0], "elements": "Si O O O O Si Si O O O Si O Si O O Si Si O Si Si O O O O O O O Si O O Si O O O O O O O Si O Si Si O O Si O Si O O O O Si O O O O Si O O O Si O O Si O O Si O O Si Si Si O O O O Hf O O Hf Hf O O O O O Hf O O O O O Hf O O O Hf O O O O O O Hf O O Hf Hf Hf O O O O O Hf O O Hf Hf Hf O O Hf O O Hf O O O O Hf Hf O O Hf O Hf O Hf Hf O Hf Hf O Al O Al O O O O B O O Al O O B Al O Al O O Al", "tags": "11111010010010001101010101001101001111001001101010010010000111100101101111211121121112111212112221221111212212122111111222222121212211222212222211111111111111111111", "positions_angstrom": [[9.728, 2.461, 12.347], [6.738, 6.13, 15.643], [2.031, 9.955, 12.565], [8.373, 10.035, 14.943], [0.685, 6.13, 13.008], [1.683, 9.349, 6.156], [9.175, 6.836, 9.819], [3.358, 4.165, 8.751], [4.925, 0.256, 5.913], [8.447, 8.056, 10.547], [9.61, 0.079, 6.34], [5.833, 0.377, 8.38], [4.791, 1.477, 11.086], [0.012, 7.313, 9.032], [5.95, 8.423, 5.584], [5.747, 9.278, 8.65], [7.84, 1.728, 10.129], [5.358, 9.188, 13.596], [7.364, 8.308, 6.428], [8.708, 9.824, 16.505], [2.105, 6.207, 7.999], [5.91, 4.086, 13.781], [8.967, 1.576, 6.162], [8.736, 2.662, 11.092], [4.511, 8.769, 7.704], [5.899, 9.098, 10.187], [7.072, 8.589, 8.011], [4.584, 9.181, 6.11], [8.358, 0.201, 10.238], [0.487, 1.523, 11.96], [1.116, 0.447, 8.461], [7.31, 9.627, 12.335], [8.209, 4.13, 6.852], [3.106, 8.949, 5.432], [0.072, 5.99, 17.611], [4.484, 2.413, 12.352], [6.286, 1.852, 10.563], [4.687, 10.471, 11.698], [8.014, 2.541, 7.084], [8.266, 6.064, 8.752], [8.243, 5.762, 15.927], [0.682, 6.831, 7.627], [0.907, 7.991, 6.549], [10.029, 9.591, 11.931], [5.713, 9.129, 11.836], [1.533, 2.036, 8.446], [8.584, 9.486, 11.245], [8.243, 2.182, 8.656], [1.573, 5.068, 10.534], [2.145, 10.183, 7.468], [6.48, 2.259, 6.676], [0.857, 10.491, 11.595], [10.131, 0.107, 7.897], [10.202, 5.732, 6.971], [8.622, 0.812, 17.242], [7.892, 6.78, 6.259], [8.597, 5.654, 7.203], [3.987, 2.076, 7.486], [8.492, 9.428, 6.02], [9.574, 5.771, 10.96], [4.647, 3.932, 12.812], [3.617, 6.604, 10.065], [10.413, 3.95, 12.599], [5.31, 1.259, 7.117], [0.48, 10.253, 5.462], [3.632, 1.817, 10.009], [3.064, 2.584, 8.684], [1.2, 10.409, 10.001], [5.591, 7.48, 11.808], [2.675, 5.5, 9.319], [4.316, 6.562, 11.549], [0.407, 5.234, 11.656], [6.949, 3.331, 16.556], [7.317, 5.381, 19.893], [2.006, 9.248, 21.754], [10.138, 9.161, 16.743], [0.914, 7.699, 16.945], [3.312, 7.168, 12.738], [9.004, 9.248, 21.752], [5.435, 4.56, 15.613], [0.464, 3.932, 17.388], [3.756, 8.922, 23.566], [2.103, 7.955, 15.047], [7.467, 8.975, 17.122], [0.252, 0.045, 19.843], [2.002, 1.275, 21.552], [3.251, 9.156, 13.852], [4.338, 2.973, 16.076], [3.794, 0.031, 19.897], [5.505, 3.996, 21.752], [3.477, 5.266, 19.871], [9.006, 4.0, 21.756], [5.041, 6.794, 19.506], [10.255, 2.626, 16.085], [3.755, 1.229, 23.506], [0.254, 6.481, 23.517], [3.757, 10.361, 22.036], [1.066, 5.02, 15.375], [7.256, 6.48, 23.512], [2.006, 4.0, 21.751], [8.254, 5.362, 17.557], [3.408, 7.837, 19.755], [9.426, 6.71, 15.301], [5.576, 1.02, 19.413], [0.258, 3.67, 23.566], [3.994, 6.057, 15.599], [5.505, 7.776, 23.142], [0.254, 10.363, 22.037], [6.82, 3.988, 18.477], [7.254, 3.67, 23.568], [9.848, 2.967, 18.78], [0.254, 8.924, 23.565], [9.003, 1.276, 21.556], [6.28, 8.114, 18.934], [8.437, 2.28, 15.517], [0.949, 7.844, 19.094], [2.25, 3.613, 17.937], [9.051, 1.248, 19.332], [9.234, 6.209, 19.28], [9.004, 7.776, 23.143], [9.006, 6.527, 21.558], [3.757, 6.48, 23.514], [5.505, 2.524, 23.142], [5.503, 1.275, 21.556], [0.255, 1.23, 23.509], [2.002, 9.566, 19.466], [7.253, 8.921, 23.567], [0.479, 5.419, 19.982], [5.503, 6.523, 21.559], [2.707, 6.648, 17.473], [9.005, 2.525, 23.142], [2.004, 7.777, 23.146], [6.353, 1.131, 14.898], [4.982, 2.922, 18.993], [0.256, 5.115, 22.043], [5.506, 9.246, 21.75], [3.756, 5.114, 22.041], [7.256, 1.229, 23.513], [2.425, 5.966, 14.269], [7.256, 5.112, 22.04], [2.004, 6.527, 21.561], [2.005, 2.525, 23.138], [7.256, 10.363, 22.039], [3.755, 3.671, 23.566], [2.014, 6.494, 19.727], [8.719, 4.421, 14.991], [3.898, 9.695, 16.922], [4.755, 5.004, 11.602], [8.886, 1.981, 13.602], [3.723, 10.5, 15.307], [7.323, 2.369, 19.422], [3.752, 6.964, 16.649], [2.268, 9.522, 17.526], [7.286, 0.006, 19.886], [6.837, 10.135, 14.128], [5.013, 0.473, 17.459], [3.303, 4.363, 13.597], [7.471, 8.407, 18.359], [10.153, 5.31, 14.364], [4.497, 8.082, 16.719], [4.892, 1.364, 15.852], [8.644, 8.02, 18.933], [5.15, 5.232, 17.959], [3.773, 4.082, 18.516]]}, "structure_after_r2SCAN": {"cell_angstrom": [10.5, 10.5, 29.0], "elements": "Si O O O O Si Si O O O Si O Si O O Si Si O Si Si O O O O O O O Si O O Si O O O O O O O Si O Si Si O O Si O Si O O O O Si O O O O Si O O O Si O O Si O O Si O O Si Si Si O O O O Hf O O Hf Hf O O O O O Hf O O O O O Hf O O O Hf O O O O O O Hf O O Hf Hf Hf O O O O O Hf O O Hf Hf Hf O O Hf O O Hf O O O O Hf Hf O O Hf O Hf O Hf Hf O Hf Hf O Al O Al O O O O B O O Al O O B Al O Al O O Al", "tags": "11111010010010001101010101001101001111001001101010010010000111100101101111211121121112111212112221221111212212122111111222222121212211222212222211111111111111111111", "positions_angstrom": [[9.766, 2.418, 12.336], [6.799, 6.005, 15.652], [2.047, 9.91, 12.559], [8.418, 9.844, 14.911], [0.732, 6.088, 13.005], [1.683, 9.349, 6.156], [9.182, 6.822, 9.825], [3.358, 4.165, 8.751], [4.925, 0.256, 5.913], [8.45, 8.041, 10.544], [9.61, 0.079, 6.34], [5.833, 0.377, 8.38], [4.798, 1.436, 11.078], [0.012, 7.313, 9.032], [5.95, 8.423, 5.584], [5.747, 9.278, 8.65], [7.848, 1.706, 10.128], [5.389, 9.109, 13.574], [7.364, 8.308, 6.428], [8.791, 9.695, 16.472], [2.105, 6.207, 7.999], [5.95, 4.027, 13.75], [8.967, 1.576, 6.162], [8.752, 2.621, 11.1], [4.511, 8.769, 7.704], [5.895, 9.075, 10.177], [7.072, 8.589, 8.011], [4.584, 9.181, 6.11], [8.365, 0.176, 10.216], [0.538, 1.512, 11.918], [1.116, 0.447, 8.461], [7.327, 9.596, 12.314], [8.209, 4.13, 6.852], [3.106, 8.949, 5.432], [0.152, 5.899, 17.6], [4.486, 2.366, 12.34], [6.297, 1.822, 10.564], [4.702, 10.429, 11.692], [8.014, 2.541, 7.084], [8.266, 6.064, 8.752], [8.309, 5.653, 15.928], [0.682, 6.831, 7.627], [0.907, 7.991, 6.549], [10.044, 9.586, 11.916], [5.732, 9.084, 11.822], [1.533, 2.036, 8.446], [8.601, 9.471, 11.233], [8.243, 2.182, 8.656], [1.575, 5.051, 10.517], [2.145, 10.183, 7.468], [6.48, 2.259, 6.676], [0.887, 10.466, 11.585], [10.131, 0.107, 7.897], [10.202, 5.732, 6.971], [8.731, 0.695, 17.188], [7.892, 6.78, 6.259], [8.597, 5.654, 7.203], [3.987, 2.076, 7.486], [8.492, 9.428, 6.02], [9.593, 5.762, 10.965], [4.677, 3.879, 12.794], [3.632, 6.584, 10.066], [10.422, 3.921, 12.586], [5.31, 1.259, 7.117], [0.48, 10.253, 5.462], [3.645, 1.796, 9.996], [3.064, 2.584, 8.684], [1.224, 10.379, 9.988], [5.637, 7.431, 11.77], [2.675, 5.5, 9.319], [4.356, 6.514, 11.535], [0.424, 5.212, 11.655], [7.028, 3.207, 16.544], [7.429, 5.233, 19.881], [2.126, 9.113, 21.737], [10.236, 9.058, 16.697], [1.01, 7.608, 16.982], [3.359, 7.101, 12.733], [9.125, 9.113, 21.736], [5.502, 4.441, 15.61], [0.562, 3.841, 17.383], [3.877, 8.786, 23.55], [2.204, 7.874, 15.063], [7.571, 8.861, 17.15], [0.36, -0.07, 19.82], [2.122, 1.14, 21.536], [3.278, 9.088, 13.836], [4.421, 2.841, 16.046], [3.924, -0.11, 19.88], [5.626, 3.861, 21.736], [3.586, 5.131, 19.855], [9.126, 3.865, 21.739], [5.146, 6.667, 19.489], [10.344, 2.543, 16.075], [3.875, 1.094, 23.49], [0.375, 6.346, 23.5], [3.877, 10.226, 22.019], [1.116, 4.945, 15.35], [7.376, 6.345, 23.495], [2.127, 3.864, 21.734], [8.348, 5.229, 17.548], [3.525, 7.707, 19.761], [9.466, 6.611, 15.282], [5.697, 0.886, 19.398], [0.378, 3.535, 23.549], [4.052, 5.928, 15.608], [5.625, 7.64, 23.126], [0.375, 10.228, 22.02], [6.916, 3.851, 18.464], [7.374, 3.535, 23.551], [9.931, 2.855, 18.753], [0.375, 8.788, 23.549], [9.123, 1.141, 21.539], [6.416, 7.971, 18.973], [8.537, 2.192, 15.519], [1.067, 7.736, 19.11], [2.348, 3.48, 17.912], [9.165, 1.118, 19.315], [9.332, 6.078, 19.28], [9.125, 7.641, 23.126], [9.127, 6.392, 21.542], [3.877, 6.344, 23.498], [5.625, 2.389, 23.125], [5.623, 1.14, 21.539], [0.375, 1.094, 23.492], [2.124, 9.46, 19.47], [7.374, 8.786, 23.55], [0.601, 5.29, 19.951], [5.623, 6.388, 21.542], [2.784, 6.504, 17.49], [9.126, 2.389, 23.125], [2.125, 7.642, 23.129], [6.424, 1.015, 14.876], [5.078, 2.781, 18.987], [0.376, 4.98, 22.026], [5.627, 9.111, 21.734], [3.877, 4.978, 22.024], [7.376, 1.093, 23.496], [2.483, 5.891, 14.276], [7.376, 4.976, 22.024], [2.124, 6.392, 21.545], [2.126, 2.389, 23.122], [7.377, 10.227, 22.022], [3.876, 3.535, 23.549], [2.132, 6.37, 19.715], [8.787, 4.319, 14.981], [4.01, 9.554, 16.922], [4.781, 4.953, 11.582], [8.971, 1.88, 13.596], [3.805, 10.374, 15.313], [7.424, 2.222, 19.388], [3.836, 6.822, 16.674], [2.383, 9.399, 17.529], [7.414, -0.136, 19.855], [6.892, 10.027, 14.111], [5.128, 0.335, 17.436], [3.331, 4.299, 13.574], [7.595, 8.294, 18.388], [10.198, 5.238, 14.348], [4.596, 7.929, 16.779], [4.978, 1.235, 15.846], [8.777, 7.893, 18.936], [5.243, 5.08, 17.941], [3.868, 3.942, 18.51]]}, "run_times": ["melt and quench of 2 cells with the learned potential PET-MAD, 64 runs (164 atoms): 2,180 to 7,327 s each on 4 vCPUs (AMD EPYC, Intel Xeon).", "r²SCAN relaxation, 128 runs (164 atoms): 112 to 1,046 s each on 16 vCPUs (AMD EPYC, Intel Xeon).", "HSE06 single point, 4 runs (164 atoms): 366 to 703 s each on 16 vCPUs (AMD EPYC)."]}